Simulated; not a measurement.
{"material": "Ta on BeTe(110)", "family": "semiconductors under one contact", "design": {"semiconductor": "BeTe", "face": "(110)", "contact": "Ta"}, "name": "Ta on BeTe(110)", "semiconductor": "BeTe", "semiconductor_face": "(110)", "contact": "Ta", "contact_structure": "bcc", "contact_space_group": "Im-3m", "spin": "none, so any magnetic order is left out", "terminating_element": null, "segregated_element": null, "method": "Periodic cells of alternating semiconductor and contact, each with two interfaces and its own orientation of the contact, which takes the strain. The learned potential PET-MAD chose each cell's endings and arrangement. Our DFT code then relaxed all but the semiconductor's middle in r²SCAN (PAW, 480 eV). A barrier joins r²SCAN's Fermi level to the bulk's HSE06 band edges through the electrostatic potential in that middle, with spin–orbit coupling in the valence edge. It and the interface energy are means of the cell's two interfaces. The interface energy is against the bulk semiconductor and the strained contact, whose strain energy is the learned potential's, at the chemical potentials given, and against the pure element for any added atoms. A relaxation has settled once its forces are under 0.12 eV/Å and the next step promises under 0.03 eV, or once they are under 0.35 eV/Å and two steps have gained under 0.03 eV.", "check_against_measurements": {"summary": "The calculated electron barriers were compared with 84 published values, for cleanly laid metals and a few silicides on 16 semiconductors, and their difference between two semiconductors under one contact was 0.42 eV off (root mean square), or 0.38 eV without two partly finished cases. Diamond, SiC, GaN and ZnO were then set aside, as their barriers had been 0.6 to 1.2 eV off in separate checks of changing the contact, and on the other eleven it was 0.30 eV off, against 0.58 eV for predicting none, with barriers that were 0.16 eV too low on average, and nearly 0.4 eV on ZnS, ZnTe and CdTe. The difference between two contacts on one III–V crystal was worse than predicting none, and so was that between two nitrides or other such compounds on Si or Ge. On Ge, counting a later comparison, six of the seven contacts that were calculated under 0.35 eV measure 0.49 to 0.60. The ordered alloys, InAs, GaSb, AlSb, AlP, BP, BAs, BeTe, CdSe, the polar faces of CdS, compound contacts on any of these but Si and Ge, hole barriers, interface energies and the effect of changing the face are unchecked.", "properties": {"electron barrier": {"bar": "missed, with an error in a change of 0.42 eV, against a bar of 0.40 and 1.50 for predicting no change, once two partly finished cases are counted", "least_change_taken_as_resolved": "0.45 eV"}}, "failed": {"a barrier's change between two contacts on one III–V crystal": "an error in a change of 0.22 eV, against a bar of 0.40 and 0.17 for predicting no change", "a barrier's change between two nitrides or other such compounds on Si or Ge": "an error in a change of 0.36 eV, against a bar of 0.40 and 0.26 for predicting no change"}}, "notes": ["every interface is clean and at 0 K; the search lets the outer 3 to 4 Å of each crystal mix, which for a reactive metal can take up most or all of the contact, as that may be only 11 Å thick", "the search is short and can miss the lowest arrangement, and the barriers have no image lowering or band bending", "the k-mesh is shifted to leave out the zone's centre, so states at a band's very edge aren't sampled; a negative barrier means that the Fermi level lies in the band, and its size is rough", "VASP supplied the band edges' small steps from the k-mesh to the true extrema, and the spin–orbit shift"], "caution": "Some of these results are doubtful; see the notes after them.", "electron_barrier_eV": 1.13, "hole_barrier_eV": 1.28, "hse06_band_gap_eV": 2.41, "interface_energy_J_per_m2": 0.61, "values_are": "means over the cells", "cells_without_a_result": 0, "barrier_standard_error_eV": 0.28, "barrier_standard_error_is": "from these cells' scatter", "chemical_potentials_against_the_elements_eV": {"Be": -0.47, "Te": -0.47, "Ta": 0.0}, "cells": [{"contact_face": "(100)", "contact_strains_percent": [4.9, -1.1], "area_angstrom2": 68.0, "formula": "Be34Ta48Te43", "electron_barrier_eV": 0.85, "hole_barrier_eV": 1.56, "interface_energy_J_per_m2": 0.44, "k_mesh": [4, 4, 1], "largest_force_eV_per_angstrom": 0.098, "relaxation_settled": true, "thickest_mixed_layer_angstrom": 0.0, "contact_atoms": 48, "contact_atoms_over_3.6_angstrom_from_the_semiconductors": 25, "structure_from_the_learned_potential": {"lattice_angstrom": [[4.002, 5.66, 0.0], [-8.005, 5.66, 0.0], [-1.679, -0.668, 41.826]], "species": ["Ta", "Ta", "Ta", "Ta", "Ta", "Ta", "Ta", "Ta", "Ta", "Ta", "Ta", "Ta", "Ta", "Ta", "Ta", "Ta", "Ta", "Ta", "Te", "Te", "Te", "Te", "Te", "Te", "Te", "Te", "Be", "Be", "Be", "Be", "Be", "Be", "Te", "Te", "Te", "Te", "Te", "Te", "Be", "Be", "Be", "Te", "Te", "Te", "Be", "Be", "Be", "Te", "Te", "Te", "Be", "Be", "Be", "Te", "Te", "Te", "Be", "Be", "Be", "Te", "Te", "Te", "Be", "Be", "Be", "Te", "Te", "Te", "Be", "Be", "Be", "Te", "Te", "Te", "Be", "Be", "Be", "Te", "Te", "Te", "Be", "Be", "Be", "Be", "Be", "Be", "Te", "Te", "Te", "Te", "Te", "Te", "Te", "Te", "Be", "Ta", "Ta", "Ta", "Ta", "Ta", "Ta", "Ta", "Ta", "Ta", "Ta", "Ta", "Ta", "Ta", "Ta", "Ta", "Ta", "Ta", "Ta", "Ta", "Ta", "Ta", "Ta", "Ta", "Ta", "Ta", "Ta", "Ta", "Ta", "Ta", "Ta"], "cartesian_positions_angstrom": [[-4.303, 3.729, -18.529], [-2.298, 6.566, -18.531], [0.396, 4.662, -18.532], [-1.612, 1.824, -18.529], [-6.954, 5.615, -18.486], [-4.958, 8.437, -18.488], [0.047, 7.029, -16.97], [-1.953, 4.199, -16.935], [0.706, 2.318, -16.91], [-4.614, 6.08, -16.909], [2.712, 5.143, -16.892], [-2.618, 8.915, -16.894], [-1.656, 1.864, -15.423], [0.352, 4.697, -15.425], [-2.252, 6.543, -15.429], [-4.252, 3.7, -15.424], [-6.923, 5.664, -15.308], [-4.986, 8.401, -15.306], [-2.612, 8.92, -13.854], [2.711, 5.148, -13.84], [0.044, 7.027, -13.842], [0.547, 2.432, -13.802], [-4.45, 5.969, -13.791], [-2.002, 7.148, -10.152], [2.007, 7.162, -10.156], [-6.002, 7.157, -10.133], [0.005, 6.044, -9.52], [-4.003, 6.037, -9.518], [-0.0, 0.381, -9.519], [-2.001, 8.461, -8.052], [-1.999, 2.804, -8.05], [-6.003, 8.467, -8.042], [-4.001, 4.223, -8.004], [-4.0, 9.885, -8.004], [0.002, 4.228, -8.003], [-2.001, 7.075, -6.004], [-6.004, 7.075, -6.004], [-2.001, 1.415, -6.004], [-4.002, 5.66, -6.004], [-8.005, 5.66, -6.004], [0.0, 5.66, -6.004], [-4.002, 4.245, -4.002], [-4.002, 9.905, -4.002], [0.0, 4.245, -4.002], [-2.001, 8.49, -4.002], [-6.004, 8.49, -4.002], [-2.001, 2.83, -4.002], [-2.001, 7.075, -2.001], [-6.004, 7.075, -2.001], [-2.001, 1.415, -2.001], [-4.002, 5.66, -2.001], [-8.005, 5.66, -2.001], [0.0, 5.66, -2.001], [-4.002, 4.245, 0.0], [-4.002, 9.905, 0.0], [0.0, 4.245, 0.0], [-2.001, 8.49, 0.0], [-6.004, 8.49, 0.0], [-2.001, 2.83, 0.0], [-2.001, 7.075, 2.001], [-6.004, 7.075, 2.001], [-2.001, 1.415, 2.001], [-4.002, 5.66, 2.001], [-8.005, 5.66, 2.001], [0.0, 5.66, 2.001], [-4.002, 4.245, 4.002], [-4.002, 9.905, 4.002], [0.0, 4.245, 4.002], [-2.001, 8.49, 4.002], [-6.004, 8.49, 4.002], [-2.001, 2.83, 4.002], [-2.001, 7.075, 6.004], [-6.004, 7.075, 6.004], [-2.001, 1.415, 6.004], [-4.002, 5.66, 6.004], [-8.005, 5.66, 6.004], [0.0, 5.66, 6.004], [0.002, 4.217, 7.996], [-4.011, 4.229, 8.005], [-4.004, 9.881, 8.007], [-2.008, 2.815, 8.032], [-2.004, 8.464, 8.041], [-6.006, 8.453, 8.064], [0.0, 6.031, 9.499], [0.008, 0.372, 9.526], [-4.024, 6.039, 9.53], [2.002, 7.155, 10.115], [-2.001, 7.137, 10.128], [-6.014, 7.166, 10.193], [-1.16, 3.891, 13.658], [-4.12, 5.98, 13.658], [-4.64, 10.598, 13.678], [-1.974, 8.715, 13.729], [0.683, 6.822, 13.724], [-6.648, 7.761, 14.576], [-3.609, 3.564, 15.201], [-1.675, 6.309, 15.206], [1.062, 4.469, 15.274], [-0.973, 1.602, 15.275], [-4.314, 8.27, 15.276], [-6.341, 5.403, 15.28], [0.689, 6.826, 16.785], [-1.966, 8.708, 16.786], [-1.293, 3.985, 16.794], [-3.984, 5.887, 16.796], [-4.642, 10.597, 16.852], [-6.641, 7.768, 16.928], [-3.631, 3.531, 18.376], [-1.643, 6.342, 18.376], [-0.993, 1.635, 18.435], [-6.298, 5.388, 18.435], [-4.283, 8.239, 18.435], [1.024, 4.487, 18.435], [0.692, 6.832, 20.052], [-4.636, 10.599, 20.083], [-1.959, 8.706, 20.053], [-1.31, 4.002, 20.062], [-6.636, 7.771, 20.046], [-3.959, 5.875, 20.062], [-1.632, 6.356, 21.649], [1.042, 4.464, 21.667], [-4.307, 8.247, 21.668], [-3.633, 3.525, 21.651], [-0.96, 1.637, 21.663], [-6.306, 5.417, 21.662]]}, "structure_relaxed_in_r2scan": {"lattice_angstrom": [[4.002, 5.66, 0.0], [-8.005, 5.66, 0.0], [-1.683, -0.668, 41.86]], "species": ["Ta", "Ta", "Ta", "Ta", "Ta", "Ta", "Ta", "Ta", "Ta", "Ta", "Ta", "Ta", "Ta", "Ta", "Ta", "Ta", "Ta", "Ta", "Te", "Te", "Te", "Te", "Te", "Te", "Te", "Te", "Be", "Be", "Be", "Be", "Be", "Be", "Te", "Te", "Te", "Te", "Te", "Te", "Be", "Be", "Be", "Te", "Te", "Te", "Be", "Be", "Be", "Te", "Te", "Te", "Be", "Be", "Be", "Te", "Te", "Te", "Be", "Be", "Be", "Te", "Te", "Te", "Be", "Be", "Be", "Te", "Te", "Te", "Be", "Be", "Be", "Te", "Te", "Te", "Be", "Be", "Be", "Te", "Te", "Te", "Be", "Be", "Be", "Be", "Be", "Be", "Te", "Te", "Te", "Te", "Te", "Te", "Te", "Te", "Be", "Ta", "Ta", "Ta", "Ta", "Ta", "Ta", "Ta", "Ta", "Ta", "Ta", "Ta", "Ta", "Ta", "Ta", "Ta", "Ta", "Ta", "Ta", "Ta", "Ta", "Ta", "Ta", "Ta", "Ta", "Ta", "Ta", "Ta", "Ta", "Ta", "Ta"], "cartesian_positions_angstrom": [[-4.326, 3.732, -18.551], [-2.307, 6.581, -18.558], [0.403, 4.664, -18.56], [-1.608, 1.809, -18.552], [-6.956, 5.62, -18.514], [-4.966, 8.431, -18.533], [0.042, 7.03, -16.995], [-1.959, 4.198, -16.986], [0.708, 2.312, -16.934], [-4.626, 6.084, -16.932], [2.719, 5.134, -16.909], [-2.635, 8.922, -16.908], [-1.653, 1.876, -15.479], [0.332, 4.689, -15.481], [-2.262, 6.522, -15.48], [-4.246, 3.718, -15.475], [-6.934, 5.658, -15.304], [-4.987, 8.409, -15.304], [-2.617, 8.916, -13.844], [2.703, 5.147, -13.836], [0.042, 7.032, -13.872], [0.547, 2.431, -13.804], [-4.46, 5.976, -13.793], [-1.993, 7.145, -10.128], [2.01, 7.164, -10.136], [-5.992, 7.16, -10.121], [0.013, 6.03, -9.526], [-3.996, 6.024, -9.526], [0.007, 0.374, -9.531], [-1.999, 8.46, -8.05], [-1.997, 2.802, -8.049], [-6.0, 8.466, -8.042], [-3.999, 4.217, -7.99], [-3.998, 9.883, -7.996], [0.005, 4.22, -7.991], [-2.001, 7.075, -6.004], [-6.004, 7.075, -6.004], [-2.001, 1.415, -6.004], [-4.002, 5.66, -6.004], [-8.005, 5.66, -6.004], [0.0, 5.66, -6.004], [-4.002, 4.245, -4.002], [-4.002, 9.905, -4.002], [0.0, 4.245, -4.002], [-2.001, 8.49, -4.002], [-6.004, 8.49, -4.002], [-2.001, 2.83, -4.002], [-2.001, 7.075, -2.001], [-6.004, 7.075, -2.001], [-2.001, 1.415, -2.001], [-4.002, 5.66, -2.001], [-8.005, 5.66, -2.001], [0.0, 5.66, -2.001], [-4.002, 4.245, 0.0], [-4.002, 9.905, 0.0], [0.0, 4.245, 0.0], [-2.001, 8.49, 0.0], [-6.004, 8.49, 0.0], [-2.001, 2.83, 0.0], [-2.001, 7.075, 2.001], [-6.004, 7.075, 2.001], [-2.001, 1.415, 2.001], [-4.002, 5.66, 2.001], [-8.005, 5.66, 2.001], [0.0, 5.66, 2.001], [-4.002, 4.245, 4.002], [-4.002, 9.905, 4.002], [0.0, 4.245, 4.002], [-2.001, 8.49, 4.002], [-6.004, 8.49, 4.002], [-2.001, 2.83, 4.002], [-2.001, 7.075, 6.004], [-6.004, 7.075, 6.004], [-2.001, 1.415, 6.004], [-4.002, 5.66, 6.004], [-8.005, 5.66, 6.004], [0.0, 5.66, 6.004], [0.005, 4.217, 7.986], [-4.006, 4.224, 7.994], [-4.001, 9.879, 7.998], [-2.001, 2.811, 8.034], [-2.001, 8.462, 8.045], [-6.003, 8.457, 8.057], [0.009, 6.023, 9.518], [0.005, 0.36, 9.546], [-4.014, 6.02, 9.549], [2.007, 7.164, 10.103], [-1.996, 7.137, 10.113], [-6.009, 7.163, 10.154], [-1.128, 3.868, 13.653], [-4.157, 6.009, 13.664], [-4.647, 10.598, 13.67], [-1.973, 8.72, 13.752], [0.676, 6.828, 13.747], [-6.647, 7.771, 14.439], [-3.606, 3.578, 15.222], [-1.686, 6.303, 15.226], [1.063, 4.46, 15.327], [-0.955, 1.602, 15.326], [-4.334, 8.277, 15.332], [-6.356, 5.427, 15.336], [0.674, 6.844, 16.8], [-1.956, 8.707, 16.804], [-1.301, 3.99, 16.82], [-3.987, 5.89, 16.825], [-4.647, 10.602, 16.877], [-6.646, 7.776, 16.906], [-3.628, 3.546, 18.406], [-1.656, 6.338, 18.401], [-1.016, 1.636, 18.452], [-6.304, 5.378, 18.456], [-4.26, 8.243, 18.456], [1.008, 4.52, 18.454], [0.678, 6.84, 20.066], [-4.644, 10.604, 20.08], [-1.96, 8.705, 20.068], [-1.315, 4.005, 20.073], [-6.643, 7.775, 20.063], [-3.968, 5.882, 20.074], [-1.639, 6.361, 21.682], [1.048, 4.466, 21.679], [-4.321, 8.264, 21.681], [-3.646, 3.525, 21.67], [-0.97, 1.633, 21.675], [-6.32, 5.415, 21.675]]}}, {"contact_face": "(110)", "contact_strains_percent": [-1.1, -1.1], "area_angstrom2": 45.3, "formula": "Be22Ta36Te29", "electron_barrier_eV": 1.4, "hole_barrier_eV": 1.0, "interface_energy_J_per_m2": 0.79, "rough_electron_barriers_at_the_semiconductors_upper_and_lower_faces_from_the_field_in_its_middle_eV": [1.31, 1.5], "k_mesh": [6, 4, 1], "largest_force_eV_per_angstrom": 0.107, "relaxation_settled": true, "thickest_mixed_layer_angstrom": 0.0, "contact_atoms": 36, "contact_atoms_over_3.6_angstrom_from_the_semiconductors": 25, "structure_from_the_learned_potential": {"lattice_angstrom": [[0.0, 5.66, 0.0], [-8.005, 0.0, 0.0], [-3.567, -0.984, 43.798]], "species": ["Ta", "Ta", "Ta", "Ta", "Ta", "Ta", "Ta", "Ta", "Ta", "Ta", "Ta", "Ta", "Te", "Te", "Te", "Te", "Te", "Be", "Be", "Be", "Be", "Te", "Te", "Te", "Te", "Be", "Be", "Te", "Te", "Be", "Be", "Te", "Te", "Be", "Be", "Te", "Te", "Be", "Be", "Te", "Te", "Be", "Be", "Te", "Te", "Be", "Be", "Te", "Te", "Be", "Be", "Te", "Te", "Be", "Be", "Be", "Be", "Te", "Te", "Te", "Te", "Te", "Te", "Ta", "Ta", "Ta", "Ta", "Ta", "Ta", "Ta", "Ta", "Ta", "Ta", "Ta", "Ta", "Ta", "Ta", "Ta", "Ta", "Ta", "Ta", "Ta", "Ta", "Ta", "Ta", "Ta", "Ta"], "cartesian_positions_angstrom": [[-6.482, 3.679, -18.383], [-3.815, 1.792, -18.38], [-1.146, 5.564, -18.38], [-6.482, 0.849, -18.305], [-3.813, 4.623, -18.301], [-1.145, 2.734, -18.299], [-7.817, 4.621, -16.089], [-5.147, 2.735, -16.088], [-2.479, 0.85, -16.084], [-5.145, 5.565, -15.95], [-7.811, 1.79, -15.946], [-2.478, 3.679, -15.949], [-6.469, 3.698, -13.857], [-1.133, 5.581, -13.855], [-3.819, 1.792, -13.856], [-5.988, 1.499, -10.158], [-1.986, 1.508, -10.136], [0.015, 0.385, -9.53], [-3.99, 0.391, -9.524], [-5.995, 2.798, -8.064], [-1.993, 2.807, -8.052], [-7.993, 4.229, -8.002], [-3.994, 4.23, -8.003], [-6.004, 1.415, -6.004], [-2.001, 1.415, -6.004], [-4.002, 0.0, -6.004], [0.0, 0.0, -6.004], [-4.002, 4.245, -4.002], [0.0, 4.245, -4.002], [-2.001, 2.83, -4.002], [-6.004, 2.83, -4.002], [-2.001, 1.415, -2.001], [-6.004, 1.415, -2.001], [0.0, 0.0, -2.001], [-4.002, 0.0, -2.001], [0.0, 4.245, 0.0], [-4.002, 4.245, 0.0], [-6.004, 2.83, 0.0], [-2.001, 2.83, 0.0], [-6.004, 1.415, 2.001], [-2.001, 1.415, 2.001], [-4.002, 0.0, 2.001], [0.0, 0.0, 2.001], [-4.002, 4.245, 4.002], [0.0, 4.245, 4.002], [-2.001, 2.83, 4.002], [-6.004, 2.83, 4.002], [-2.001, 1.415, 6.004], [-6.004, 1.415, 6.004], [0.0, 0.0, 6.004], [-4.002, 0.0, 6.004], [0.002, 4.224, 8.004], [-4.009, 4.222, 8.001], [-2.004, 2.803, 8.049], [-6.008, 2.794, 8.06], [-4.01, 0.374, 9.523], [-8.002, 0.375, 9.53], [-2.004, 1.491, 10.135], [-6.004, 1.496, 10.164], [-2.786, 4.271, 13.485], [-6.492, 4.811, 13.684], [-0.292, 1.988, 13.773], [-3.698, 1.385, 13.79], [-4.69, 4.6, 15.832], [-2.046, 2.773, 15.861], [-2.026, 5.605, 15.874], [-7.349, 0.707, 15.972], [-7.328, 3.538, 15.99], [-4.79, 1.787, 16.202], [-3.384, 3.649, 18.267], [-0.719, 1.766, 18.271], [-0.714, 4.596, 18.281], [-3.343, 0.802, 18.283], [-6.02, 5.512, 18.321], [-6.075, 2.705, 18.399], [-7.385, 3.644, 20.683], [-7.387, 0.808, 20.701], [-2.046, 5.531, 20.659], [-4.705, 4.576, 20.702], [-2.042, 2.706, 20.676], [-4.702, 1.744, 20.696], [-0.711, 4.585, 23.065], [-0.714, 1.754, 23.056], [-3.377, 0.803, 23.067], [-6.046, 5.524, 23.064], [-3.377, 3.633, 23.056], [-6.048, 2.693, 23.076]]}, "structure_relaxed_in_r2scan": {"lattice_angstrom": [[0.0, 5.66, 0.0], [-8.005, 0.0, 0.0], [-3.586, -0.965, 43.885]], "species": ["Ta", "Ta", "Ta", "Ta", "Ta", "Ta", "Ta", "Ta", "Ta", "Ta", "Ta", "Ta", "Te", "Te", "Te", "Te", "Te", "Be", "Be", "Be", "Be", "Te", "Te", "Te", "Te", "Be", "Be", "Te", "Te", "Be", "Be", "Te", "Te", "Be", "Be", "Te", "Te", "Be", "Be", "Te", "Te", "Be", "Be", "Te", "Te", "Be", "Be", "Te", "Te", "Be", "Be", "Te", "Te", "Be", "Be", "Be", "Be", "Te", "Te", "Te", "Te", "Te", "Te", "Ta", "Ta", "Ta", "Ta", "Ta", "Ta", "Ta", "Ta", "Ta", "Ta", "Ta", "Ta", "Ta", "Ta", "Ta", "Ta", "Ta", "Ta", "Ta", "Ta", "Ta", "Ta", "Ta", "Ta"], "cartesian_positions_angstrom": [[-6.486, 3.682, -18.393], [-3.8, 1.779, -18.392], [-1.138, 5.544, -18.385], [-6.484, 0.85, -18.402], [-3.797, 4.612, -18.406], [-1.136, 2.718, -18.4], [-7.798, 4.618, -16.066], [-5.164, 2.797, -16.082], [-2.442, 0.776, -16.05], [-5.113, 5.629, -16.037], [-7.814, 1.79, -16.199], [-2.482, 3.618, -16.015], [-6.119, 4.25, -13.826], [-1.444, 4.999, -13.809], [-3.854, 1.748, -13.896], [-6.005, 1.5, -10.148], [-1.997, 1.513, -10.134], [-0.001, 0.375, -9.532], [-4.0, 0.379, -9.534], [-6.004, 2.802, -8.06], [-2.002, 2.807, -8.052], [-8.004, 4.224, -7.996], [-4.004, 4.226, -7.998], [-6.004, 1.415, -6.004], [-2.001, 1.415, -6.004], [-4.002, 0.0, -6.004], [0.0, 0.0, -6.004], [-4.002, 4.245, -4.002], [0.0, 4.245, -4.002], [-2.001, 2.83, -4.002], [-6.004, 2.83, -4.002], [-2.001, 1.415, -2.001], [-6.004, 1.415, -2.001], [0.0, 0.0, -2.001], [-4.002, 0.0, -2.001], [0.0, 4.245, 0.0], [-4.002, 4.245, 0.0], [-6.004, 2.83, 0.0], [-2.001, 2.83, 0.0], [-6.004, 1.415, 2.001], [-2.001, 1.415, 2.001], [-4.002, 0.0, 2.001], [0.0, 0.0, 2.001], [-4.002, 4.245, 4.002], [0.0, 4.245, 4.002], [-2.001, 2.83, 4.002], [-6.004, 2.83, 4.002], [-2.001, 1.415, 6.004], [-6.004, 1.415, 6.004], [0.0, 0.0, 6.004], [-4.002, 0.0, 6.004], [0.009, 4.224, 7.998], [-4.002, 4.221, 7.995], [-1.996, 2.808, 8.041], [-5.999, 2.8, 8.05], [-4.0, 0.371, 9.524], [-7.993, 0.371, 9.534], [-1.997, 1.501, 10.118], [-5.994, 1.507, 10.143], [-2.841, 4.36, 13.537], [-6.512, 4.879, 13.759], [-0.229, 2.063, 13.813], [-3.7, 1.498, 13.839], [-4.717, 4.579, 15.912], [-2.019, 2.703, 15.948], [-1.988, 5.49, 16.002], [-7.379, 0.72, 16.032], [-7.348, 3.563, 16.036], [-4.817, 1.754, 16.271], [-3.387, 3.606, 18.278], [-0.73, 1.736, 18.365], [-0.72, 4.577, 18.376], [-3.35, 0.763, 18.362], [-6.033, 5.496, 18.353], [-6.086, 2.684, 18.46], [-7.396, 3.632, 20.74], [-7.397, 0.793, 20.734], [-2.046, 5.519, 20.72], [-4.714, 4.547, 20.745], [-2.05, 2.701, 20.722], [-4.731, 1.733, 20.758], [-0.725, 4.583, 23.107], [-0.724, 1.76, 23.11], [-3.394, 0.809, 23.102], [-6.064, 5.508, 23.13], [-3.394, 3.644, 23.099], [-6.051, 2.686, 23.145]]}}], "notes_on_the_results": {"notes": ["in cells 1 and 2 the two interfaces together are rich in the semiconductor's anions, as the search could choose among a face's endings and add atoms; a real contact with fewer to draw on could have another barrier", "the chemical potentials given are in the middle of the range that the two crystals allow; the search could add or remove atoms at those, as if from a reservoir, and the interface energy includes what that gained; had the two crystals been their only source, with pure elements left over, the same cells would give about 1.2 J/m², or less if those elements reacted in turn"]}, "run_times": ["structure search with the learned potential PET-MAD, 4 runs (87 to 139 atoms): 316 to 668 s each on 16 vCPUs (AMD EPYC, Intel Xeon).", "r²SCAN relaxation in our DFT code, 2 runs (87 to 125 atoms): 137 to 287 s each on 16 vCPUs (AMD EPYC, Intel Xeon).", "r²SCAN single point in our DFT code (125 atoms): 902 s on 16 vCPUs (AMD EPYC).", "r²SCAN single point in our DFT code (87 atoms): 130 s on 16 vCPUs (AMD EPYC)."]}